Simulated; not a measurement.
{"formula": "Sc4Si2N", "space_group": "I4/mmm", "property": "optical response and colour of a metal", "method": {"name": "r²SCAN", "program": "dft", "known_error": "In our tests on 21 metals, its reflectance near 633 nm missed the measured one by 4 percentage points in the median, but by 19 to 28 in copper, TiN and AuAl₂, and in an earlier test by 38 in VN."}, "notes": ["The spectrum is that of independent particles, without local fields or spin–orbit coupling. The free electrons' damping isn't calculated, but taken as 0.1 eV. The transitions between bands are smeared by 0.1 eV, and their lifetimes, which would smooth peaks and dips, are left out.", "A reflectance is a flat surface's at normal incidence, and the colour is that of its mirror reflection in daylight. They and ε are means over polarisations. The film is free-standing and has that mean ε, and the sunlight is AM1.5G. The sphere is far smaller than the wavelength, and a value for a range is a mean over photon energy. The dip is the lowest clear local minimum from 390 to 750 nm, and its place is only rough.", "These are the figures of the magnetic order that is given, and can change much with that order. The plasma energy and colour can be far off if the moments are false.", "The lowest plasmon is taken as the first energy at which ε₁ rises through zero with an ε₂ under 2, or under 5 if that zero is sharp. The strongest peak of energy loss can lie far higher. Over 8 eV ε₁ often grazes zero, so the plasmon can be many eV wide, and another zero could have counted. Its energy hasn't been tested against measurement."], "caution": "The crystal's structure or ground state is in some doubt; see the notes after the results.", "values": {"unscreened_plasma_energy_of_free_electrons_eV": 2.38, "polarisation_of_plasmon_and_onset": "none, as they are those of the mean ε", "lowest_plasmon_eV": 15.19, "interband_onset_eV": null, "reflectance_percent": {"450 nm": 39, "550 nm": 46, "633 nm": 49, "650 nm": 49}, "permittivity_at_633_nm": {"ε1": 5.3, "ε2": 19}, "dip_in_reflectance": {"wavelength_nm": 430, "reflectance_percent": 38}, "interband_ε2": {"0.5 eV": 29, "0.75 eV": 21, "1 eV": 16, "1.25 eV": 13, "1.5 eV": 15, "2 eV": 18, "3 eV": 11, "5 eV": 7.4}, "colour_CIELAB": {"L*": 74, "a*": 0, "b*": 8, "C*": 8}, "sunlight_absorbed_by_an_opaque_piece_percent": 54, "daylight_through_a_10_nm_film_percent": 30, "width_of_hyperbolic_range_eV": 0.0, "absorption_of_a_small_sphere_in_water_um2_per_um3": {"400 to 700 nm": 16, "700 to 1350 nm": 5.7}, "mean_interband_ε2_from_800_to_2500_nm": 18}, "structure": {"cell": {"a": 4.218, "c": 14.206}, "sites": [["Sc", "4c", 0, 0.5, 0], ["Sc", "4e", 0, 0, 0.1651], ["Si", "4e", 0, 0, 0.3604], ["N", "2a", 0, 0, 0]], "relaxed_in": "r²SCAN", "starting_structure": "a calculated one from the Alexandria database"}, "ground_state": {"method": "r²SCAN", "program": "dft", "energy_above_hull_meV_per_atom": 94, "magnetic_order": "ferromagnetic", "kind_of_order_is_decided_in_this_method": false}, "notes_on_the_results": {"notes": ["The mean ε₁ first rises through zero at 0.60 eV, but with an ε₂ of 30 that is too damped to count as a plasmon. The lowest zero that is sharp, or has little loss, is the plasmon at 15.19 eV.", "Up to 8 eV, the mean ε₂ of the transitions between bands has local peaks of 19 at 1.9 eV, 14 at 3.6 eV and 9.1 at 5.8 eV. It is already over 1 at 0.3 eV, the lowest energy that is looked at, so no onset is given. A clear window, in which it stays under 1 just above the plasmon, is looked for only where the plasmon lies under 5 eV.", "The absorption of a small sphere of it in water has no strong, clear peak between 0.5 and 5 eV, but rises to 53 μm² per μm³ by 5 eV. The sphere's plasmon needs ε₁ near −3.5 and a small ε₂.", "From 3.97 eV to 5.89 eV, ε₁ is negative for one polarisation and positive for another, and that is the widest of several such stretches. But to count as hyperbolic it has to be larger in size than ε₂ in both, and no such range is 0.05 eV wide. Within that stretch it comes nearest at 4.49 eV, where ε is −2.2 + 8.7i across c and 2.0 + 8.3i along c.", "The remaining notes are on the crystal's structure and ground state.", "The magnetic order is undecided, since the lowest states are too close to rank with confidence. DFT often gives a metal weak moments that the real one lacks, so this one's may not be real."]}, "run_times": {"this_property": ["r²SCAN single point with independent-particle optics (7 atoms, 800 k-points, 58 empty bands, spin-polarised): 32 min on 4 vCPUs (AMD EPYC)."]}}